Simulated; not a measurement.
{"formula": "Fe3Ni2Ir", "space_group": "Cmmm", "property": "plasma frequency and Fermi velocity", "method": {"name": "r²SCAN", "program": "The DFT code and BoltzTraP2 26.3.1", "known_error": "In our tests on 28 metals, its plasma frequencies missed the measured ones by 13% in the median and were mostly too high, most of all in the magnets Fe and FeSn, at 1.7 and 2.6 times the measured."}, "notes": ["BoltzTraP2 interpolated the bands from 6314 irreducible k-points. The sums over the Fermi surface are at 300 K, without spin–orbit coupling. The plasma frequency is Drude's, unscreened. All electrons are taken to have one mean free path λ, which isn't calculated. Correlations that make electrons heavier are left out.", "These are the figures of the magnetic order that is given, and can change much with that order.", "The remaining notes are on the crystal's structure and ground state.", "r²SCAN puts the magnetic metals Cr, Fe and Co too low in energy beside many of their compounds, so one that has been made can seem unstable, most of all where that element is among its competing phases.", "r²SCAN can give a metal moments that are too large, or that the real one lacks, and can choose the wrong order."], "values": {"plasma_frequency_eV": 4.03, "rms_fermi_velocity_1e5_m_per_s": 3.11, "resistivity_times_mean_free_path_1e-16_ohm_m2": 10.4, "lowest_plasma_frequency_eV": 1.72, "highest_plasma_frequency_eV": 5.0, "resistivity_times_mean_free_path_along_best_axis_1e-16_ohm_m2": 7.07, "resistivity_times_mean_free_path_along_worst_axis_1e-16_ohm_m2": 52.5}, "structure": {"cell": {"a": 3.651, "b": 10.927, "c": 7.156}, "sites": [["Fe", "4k", 0, 0, 0.2397], ["Fe", "8n", 0, 0.335, 0.2396], ["Ni", "2b", 0.5, 0, 0], ["Ni", "2c", 0.5, 0, 0.5], ["Ni", "4i", 0, 0.167, 0], ["Ir", "4j", 0, 0.1601, 0.5]], "relaxed_in": "r²SCAN", "starting_structure": "a calculated one from the Alexandria database"}, "ground_state": {"method": "r²SCAN", "program": "dft", "energy_above_hull_meV_per_atom": 73, "magnetic_order": "antiferromagnetic"}, "notes_on_the_results": {"notes": ["The plasma frequency is 5.00 eV along a, 4.55 along b and 1.72 along c, with a root mean square of 4.03. On their own k-mesh, these sums have 0.76 states per eV and atom at the Fermi level.", "The resistivity times λ is 7.07 × 10⁻¹⁶ Ω m² along a, 7.85 along b and 52.5 along c, with a harmonic mean of 10.4."]}, "run_times": {"this_property": ["r²SCAN single point with band energies, 58 runs (24 atoms, 300 k-points, spin-polarised): from 42 s (bands at 68 k-points) to 4.5 min (bands at 185 k-points) on 16 vCPUs, summing to 1.9 h.", "BoltzTraP2, band interpolation and Boltzmann transport, 5 runs (24 atoms): from 7 s (36 bands, 68 irreducible k-points) to 52 s (36 bands, 2,285 irreducible k-points) on 4 vCPUs (AMD EPYC), summing to 94 s.", "BoltzTraP2, band interpolation and Boltzmann transport (24 atoms, 36 bands, 6,314 irreducible k-points): 3.5 min on 32 vCPUs (AMD EPYC).", "Together these used 33 vCPU-hours."]}}